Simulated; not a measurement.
{"formula": "Mg3Ta2Al18", "space_group": "Fd-3m", "property": "optical response and colour of a metal", "method": {"name": "r²SCAN", "program": "dft", "known_error": "In our tests on 21 metals, its reflectance near 633 nm missed the measured one by 4 percentage points in the median, but by 19 to 28 in copper, TiN and AuAl₂, and in an earlier test by 38 in VN."}, "notes": ["The spectrum is that of independent particles, without local fields or spin–orbit coupling. The free electrons' damping isn't calculated, but taken as 0.1 eV. The transitions between bands are smeared by 0.1 eV, and their lifetimes, which would smooth peaks and dips, are left out.", "A reflectance is a flat surface's at normal incidence, and the colour is that of its mirror reflection in daylight. They and ε are means over polarisations. The film is free-standing and has that mean ε, and the sunlight is AM1.5G. The sphere is far smaller than the wavelength, and a value for a range is a mean over photon energy. The dip is the lowest clear local minimum from 390 to 750 nm, and its place is only rough.", "The lowest plasmon is taken as the first energy at which ε₁ rises through zero with an ε₂ under 2, or under 5 if that zero is sharp. The strongest peak of energy loss can lie far higher. Over 8 eV ε₁ often grazes zero, so the plasmon can be many eV wide, and another zero could have counted. Its energy hasn't been tested against measurement."], "structure": {"origin_choice": 2, "cell": {"a": 14.723}, "sites": [["Mg", "8a", 0.125, 0.125, 0.125], ["Mg", "16c", 0, 0, 0], ["Ta", "16d", 0.5, 0.5, 0.5], ["Al", "48f", 0.4828, 0.125, 0.125], ["Al", "96g", 0.0593, 0.0593, 0.3231]], "relaxed_in": "r²SCAN", "starting_structure": "a calculated one from the Materials Project"}, "values": {"unscreened_plasma_energy_of_free_electrons_eV": 2.5, "lowest_plasmon_eV": 16.29, "interband_onset_eV": null, "reflectance_percent": {"450 nm": 68, "550 nm": 66, "633 nm": 68, "650 nm": 68}, "permittivity_at_633_nm": {"ε1": -9.7, "ε2": 38}, "dip_in_reflectance": {"wavelength_nm": 520, "reflectance_percent": 65}, "interband_ε2": {"0.5 eV": 90, "0.75 eV": 62, "1 eV": 58, "1.25 eV": 70, "1.5 eV": 57, "2 eV": 37, "3 eV": 22, "5 eV": 6.2}, "plasmonic_quality_−ε1/ε2_at_633_nm": 0.25, "colour_CIELAB": {"L*": 85, "a*": 2, "b*": -1, "C*": 2}, "sunlight_absorbed_by_an_opaque_piece_percent": 31, "daylight_through_a_10_nm_film_percent": 12, "absorption_of_a_small_sphere_in_water_um2_per_um3": {"400 to 700 nm": 8.4, "700 to 1350 nm": 2.4}, "mean_interband_ε2_from_800_to_2500_nm": 65}, "ground_state": {"method": "r²SCAN", "program": "dft", "energy_above_hull_meV_per_atom": 0, "magnetic_order": "none"}, "notes_on_the_results": {"notes": ["The mean ε₁ first rises through zero at 0.62 eV, but with an ε₂ of 71 that is too damped to count as a plasmon. The lowest zero that is sharp, or has little loss, is the plasmon at 16.29 eV.", "The mean ε₂ of the transitions between bands is already over 1 at 0.3 eV, the lowest energy that is looked at, so no onset is given. A clear window, in which it stays under 1 just above the plasmon, is looked for only where the plasmon lies under 5 eV.", "The absorption of a small sphere of it in water has no strong, clear peak between 0.5 and 5 eV, but rises to 55 μm² per μm³ by 5 eV. The sphere's plasmon needs ε₁ near −3.5 and a small ε₂."]}, "run_times": {"this_property": ["r²SCAN single point with independent-particle optics (46 atoms, 5×5×5 k-mesh, 254 empty bands): 18 min on 16 vCPUs (AMD EPYC)."]}}